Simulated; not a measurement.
{"formula": "K2CeI4Cl2", "space_group": "C2/m", "property": "refractive index and optical absorption", "method": {"name": "r²SCAN+rVV10 by independent particles, moved to HSE06's gap, without excitons, local fields, phonons or spin–orbit coupling", "program": "dft", "known_error": "In our tests on 54 crystals with direct gaps over 1.2 eV, it missed the refractive index measured below the gap by 3% on average, while Abbe numbers were about a quarter too high, and absorption near the edge was often only half the measured."}, "notes": ["The onsets share the error of HSE06's gap. In our three tests on gaps that end in an empty f level, HSE06 without spin–orbit coupling lay 0 to 1.1 eV above the measured optical gap."], "caution": "Some of these results are doubtful; see the notes after them.", "values": {"refractive_index_at_long_wavelengths": 2.01, "electronic_permittivity": 4.05, "refractive_index_at_589_nm": 2.34, "refractive_index_at_589_nm_by_polarisation": {"nearly perpendicular to the bc plane": 2.03, "at 9° from c": 2.47, "along b": 2.5}, "birefringence_at_long_wavelengths": 0.173, "birefringence_at_589_nm": 0.468, "abbe_number": null, "onset_of_direct_absorption_at_1_per_μm_eV": 2.11, "onset_above_band_gap_eV": 0.37, "onset_of_direct_absorption_at_10_per_μm_eV": 2.57, "direct_absorption_at_589_nm_per_μm": 0.77, "efficiency_of_an_ideal_solar_cell_0.5_μm_thick_by_direct_absorption_percent": 16.1}, "structure": {"cell": {"a": 13.133, "b": 8.216, "c": 8.153, "beta": 128.32}, "sites": [["K", "4i", 0.2502, 0, 0.7841], ["Ce", "2a", 0, 0, 0], ["I", "8j", 0.0442, 0.258, 0.301], ["Cl", "4i", 0.2448, 0, 0.1652]], "relaxed_in": "r²SCAN+rVV10", "starting_structure": "a calculated one from the Alexandria database"}, "ground_state": {"method": "r²SCAN+rVV10", "program": "dft", "energy_above_hull_meV_per_atom": 77, "magnetic_order": "none"}, "notes_on_the_results": {"notes": ["Every transition is moved up by 1.05 eV, which makes the least direct gap 1.89 eV, as in HSE06. The band gap in HSE06 is 1.74 eV, and without phonons nothing is absorbed between the two.", "The transition across r²SCAN+rVV10's least direct gap, at Γ, is forbidden or nearly so: its Kane energy 2|p|²/m is under 0.01 eV. No transition at that point up to 3.0 eV higher has a mean Kane energy of 1 eV.", "Some polarisation reaches 1 per μm at 2.10 eV, and at 2.41 eV all of them do, a spread of 0.31 eV. The first polarisation lies along b and the last nearly perpendicular to the bc plane, 90° apart.", "Up to 9 eV, the mean ε₂, smoothed by 0.1 eV, has peaks of 3.2 at 2.8 eV, 2.0 at 4.0 eV, 2.4 at 5.9 eV and 5.8 at 8.3 eV.", "Light of 589 nm lies above the direct gap, so the index there is the real part of a complex one, which we haven't tested and which can change fast with the wavelength. The mean index rises by 0.2592 from 656 to 486 nm, for an Abbe number of 5.2, which doesn't count, since the crystal absorbs at or near those wavelengths.", "Sunlight (AM1.5G) offers 21.3 mA/cm² above the band gap of 1.74 eV, of which a film 500 nm thick on a mirror, with no reflection at its front, absorbs 12.3 by direct transitions. With only the radiative loss of a perfect absorber with that gap, a film's efficiency would be 16.1%. That is as uncertain as the absorption near the edge.", "The shift exceeds the gap that it corrects, so the strength of the absorption near the edge is uncertain. If p, d or f levels of I form a band edge, spin–orbit coupling mixes them, which can brighten a weak or forbidden transition, though not one that parity forbids, and can shrink the spread between polarisations. r²SCAN+rVV10 misplaces the f levels of Ce, so the transitions from or to them are unreliable.", "Spin–orbit coupling, which is left out, narrows the least direct gap by 0.17 eV, and may move the onsets by as much. The absorption at 589 nm could then be much stronger.", "The remaining notes are on the crystal's structure and ground state.", "The crystal's relaxation moved far from the starting structure.", "At its size, the gap in r²SCAN+rVV10 is typically 20 to 40% too narrow, by our tests, and can be under half the real one."]}, "run_times": {"this_property": ["HSE06 single point with band energies (9 atoms, 48 k-points, bands at 3 k-points): 3.4 min on 16 vCPUs (Intel Xeon).", "r²SCAN+rVV10 single point with independent-particle optics (9 atoms, 105 k-points, 127 bands, k·p interpolation between the k-points): 2.2 min on 4 vCPUs (Intel Xeon).", "r²SCAN+rVV10 single point with independent-particle optics (9 atoms, 105 k-points, 1 k-point for the optics, 29 empty bands): 2.0 min on 4 vCPUs (Intel Xeon).", "Together these used 70 vCPU-minutes."]}}